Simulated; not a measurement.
{"formula": "Zr3IrAl3Si2", "space_group": "P-62m", "property": "Mössbauer parameters", "of": {"nucleus": "193Ir"}, "method": {"name": "r²SCAN", "program": "dft", "known_error": "These runs use's own PAW data, which differ from the ground state's."}, "notes": ["Spin–orbit coupling is left out, which can move the gradients at and beside Ir. In our tests it moved some heavy elements' by next to nothing, and Bi's in Bi₂Se₃ by over half."], "structure": {"cell": {"a": 6.625, "c": 4.001}, "sites": [["Zr", "3f", 0.4253, 0, 0], ["Ir", "1a", 0, 0, 0], ["Al", "3g", 0.7604, 0, 0.5], ["Si", "2d", "1/3", "2/3", 0.5]], "relaxed_in": "r²SCAN", "starting_structure": "a calculated one from the Alexandria database"}, "values": {"sites": {"Ir": {"isomer_shift_mm_per_s": 0.91, "quadrupole_splitting_mm_per_s": -0.14, "Vzz_1e21_V_per_m2": -0.9, "asymmetry": 0, "Vzz_axis": "along c"}}}, "ground_state": {"method": "r²SCAN", "program": "dft", "energy_above_hull_meV_per_atom": 79, "magnetic_order": "none"}, "notes_on_the_results": {"notes": ["The parameters are for atoms at rest. Velocities are for the γ ray of 73 keV. The splitting has the sign of eQVzz, for the ground level's tabulated quadrupole moment Q of +751 mb (Stone, IAEA, INDC(NDS)-0833, 2021).", "At Ir, a coarser mesh of k-points changes the quadrupole splitting by 0.03 mm/s.", "By Löwdin's projections in the DFT code, Ir's d orbitals hold 8.16 electrons, and dxy + dx²−y² − (dxz + dyz)/2 − dz² is −0.01, with z along the axis of Vzz. These counts move charge from anions to cations, so they compare only between sites with like neighbours, and to about 0.03 electron. A positive imbalance makes Vzz more positive, but uneven p orbitals, which aren't counted, often outweigh it.", "The isomer shift is against Ir metal, from the density at the nucleus by a straight line that is fitted to the measured shifts of 7 sites. So few sites make the known error itself unsure, and five of them are complex ions, which we calculated in salts of our own choice."]}, "run_times": {"this_property": ["r²SCAN single point with electric field gradients (9 atoms, 2,940 k-points): 1.9 min on 4 vCPUs (Intel Xeon).", "r²SCAN single point with electric field gradients on a coarser k-mesh as a check (9 atoms, 1,600 k-points): 42 s on 4 vCPUs (Intel Xeon).", "r²SCAN single point (9 atoms, 768 k-points): 19 s on 4 vCPUs (AMD EPYC).", "Together these used 12 vCPU-minutes."]}}